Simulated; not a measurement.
{"formula": "SrYIO6", "space_group": "P-31c", "property": "relaxed structure and formation energy", "method": {"name": "r²SCAN", "program": "our DFT code", "known_error": "On oxides and halides in our tests, it missed measured formation enthalpies by 0.07 eV per atom and volumes by 1% on average. Its competing phases and elements may have used any of our builds. Put on one zero, their energies agreed within 0.13 meV per atom in nine of ten, but about one magnetic run in fifty ended in another state."}, "notes": ["A learned potential took the relaxation's first steps, and DFT finished it. No distortion of lower symmetry was looked for, except any that an order of spins or orbitals brings, so the crystal may be unstable against one.", "The values with spin–orbit coupling rest on a further run, with no atom moved. All the others leave it out. In our tests on six compounds, our DFT code and VASP differed by 0.01 eV per atom on average in the coupling's effect on the formation energy.", "The hull is built from a list of measured and predicted phases of these elements, in the same method. Most of those were relaxed by a learned potential and then loosely by DFT, which in a few left the potential's cell as it was.", "In our tests the cohesive energies of 22 transition metals missed by 0.4 eV per atom on average, and a compound carries its elements' errors in proportion.", "Our list of phases has no other structure of this formula, so none was compared.", "The gap in r²SCAN is typically 20 to 30% too narrow, by our tests."], "structure": {"cell": {"a": 5.61, "c": 10.104}, "sites": [["Sr", "2b", 0, 0, 0], ["Y", "2c", "1/3", "2/3", 0.25], ["I", "2d", "2/3", "1/3", 0.25], ["O", "12i", 0.0503, 0.3965, 0.6443]], "relaxed_in": "r²SCAN", "before_relaxation": {"source": "a calculated one from the Alexandria database", "space_group": "P-31c", "cell": {"a": 5.662, "c": 10.259}, "sites": [["Sr", "2b", 0, 0, 0], ["Y", "2c", "1/3", "2/3", 0.25], ["I", "2d", "2/3", "1/3", 0.25], ["O", "12i", 0.0491, 0.396, 0.6444]]}}, "values": {"formation_energy_eV_per_atom": -2.08, "energy_above_hull_meV_per_atom": 21, "cohesive_energy_eV_per_atom": 4.77, "band_gap_eV": 3.41, "gap_is_direct": false, "least_direct_gap_eV": 3.51, "density_g_per_cm3": 4.82, "volume_Å3_per_atom": 15.3, "magnetic_order": "none", "formation_energy_with_spin_orbit_eV_per_atom": -2.069, "band_gap_with_spin_orbit_eV": 3.42, "least_direct_gap_with_spin_orbit_eV": 3.51, "dimensions_of_bonding": 3, "is_polar": false, "nearest_neighbours_Å": {"I–O": 1.88, "Y–O": 2.27, "Sr–O": 2.55}, "neighbours": {"Sr": "6 O at 2.55 Å [SrO₆ octahedron]", "Y": "6 O at 2.27 Å", "I": "6 O at 1.88 Å [IO₆ octahedron]", "O": "1 I at 1.88 Å, 1 Y at 2.27 Å and 1 Sr at 2.55 Å"}, "lowest_mixture_of_other_formulas": [{"formula": "Y3IO8", "space_group": "P2_1/c", "share_of_atoms": 0.444, "formation_energy_eV_per_atom": -2.652, "structure_is_by_analogy": true}, {"formula": "Sr5I2O12", "space_group": "Pnma", "share_of_atoms": 0.352, "formation_energy_eV_per_atom": -2.079, "structure_is_by_analogy": true}, {"formula": "Sr(IO3)2", "space_group": "P-1", "share_of_atoms": 0.167, "formation_energy_eV_per_atom": -1.135}, {"formula": "O2", "space_group": "C2/m", "share_of_atoms": 0.037, "formation_energy_eV_per_atom": -0.028, "structure_is_from": "the Materials Project"}], "energy_above_that_mixture_meV_per_atom": 21}, "notes_on_the_results": {"notes": ["Through its 6 O, Sr shares corners with 6 Y and 6 I. Through its 6 O, Y shares edges with 3 I, and corners with 6 Sr. Through its 6 O, I shares edges with 3 Y, and corners with 6 Sr.", "The formation energy is relative to fcc Sr (ferromagnetic in r²SCAN, unlike the real metal; the moments lower that metal by about 8 meV per Sr atom), hcp Y (ferromagnetic in r²SCAN, unlike the real metal; the moments lower that metal by about 40 meV per Y atom), solid I₂ and O₂ molecules.", "The relaxed crystal is itself among the listed phases, one from Alexandria.", "No moments survive from a start with parallel spins.", "The band gap is indirect, from M to Γ. The least direct gap lies at Γ."]}, "run_times": {"relaxation_and_ground_state": ["The learned potential PET-MAD, first guess at the structure, which DFT may not use (18 atoms): 14 s on 4 vCPUs (AMD EPYC).", "Our DFT code, r²SCAN single point, 3 runs (18 atoms): from 10 s (32 k-points) to 26 s (196 k-points) on 4 vCPUs (Intel Xeon), summing to 58 s.", "Our DFT code, r²SCAN relaxation (18 atoms, 48 k-points, 6 steps): 24 s on 4 vCPUs (Intel Xeon).", "Our DFT code, r²SCAN single point with band energies, 2 runs (18 atoms, 48 k-points): 13 s (bands at 9 k-points) and 21 s (bands at 36 k-points) on 4 vCPUs (Intel Xeon).", "Our DFT code, r²SCAN+SOC single point with band energies (18 atoms, 32 k-points, bands at 8 k-points): 9 s on 16 vCPUs (AMD EPYC).", "Together these used 11 vCPU-minutes."]}}